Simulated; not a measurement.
{"material": "amorphous SiO₂/largely crystalline HfO₂ with an oxide layer of 75% Ac and 25% Pm", "family": "dipole layers between amorphous silica and largely crystalline hafnia", "design": {"dopant": "Ac", "codopant": "Pm", "share": 25}, "added_cations_1e14_per_cm2": {"Ac": 5.44, "Pm": 1.81}, "method": "Learned potentials made this structure. NEP89 quenched the two films, and PET-MAD relaxed them, and then, with every mass set to 25 u, melted the middle of the stack at 5000 K, held it at 3200 K for 4.5 ps, cooled it to 1400 K in 9 ps and then to 100 K, and relaxed it. r²SCAN in our DFT code at 500 eV (PAW, Γ point, dipole correction) then relaxed it for up to 12 steps, towards 0.12 eV/Å. Atoms tagged 0 stayed where the potentials put them, and those tagged 2 moved as one body. The undoped stacks' and crystalline oxides' values were calculated beforehand in our DFT code, with the same PAW files. A threshold shift is the vacuum step of a blank, which is the same stack with a layer of HfO₂, less this stack's. The learned potential is poor for open 4f shells, so it melted La in place of Pm, and only the DFT relaxation tells the two apart. There Pm is trivalent, with its 4f electrons held in the core, so their levels are left out of the gap.", "check_against_measurements": "This method missed its check: for six elements, differences between mean shifts were 0.32 V off, where 0.25 was allowed and predicting no change gives 0.44. That supports a large change's direction, and not its size. The other quantities are unchecked. No measured shift was compared for Ac. No measured shift was compared for Pm.", "limits": "There is no silicon channel, gate metal or fixed charge, and the layer was put at the interface by hand. The potentials have no explicit long-range electrostatics. PET-MAD's energies favour large dipoles more than r²SCAN's do, so it probably exaggerates differences between layers. The slab's free faces can set its gap. The melt's height is fixed by an assumed volume for each oxide, which the added thickness mostly repeats.", "note": "This is one small glass. Its step scatters from glass to glass by 0.6 to 1.2 V, depending on the layer, so only the mean of many is a prediction. A state's shares are as our DFT code divides it among the atoms, and another division would give other shares.", "caution": "Some of these results are doubtful; see the notes after them.", "zero_of_the_shifts": "The blank only adds HfO₂ to HfO₂, which should shift nothing, yet its vacuum step lies 0.26 ± 0.05 V from that of the stack with no layer, for an unknown cause. So the zero of these shifts is unsure by about that much, and those from the blank were mostly more negative than the measured ones.", "threshold_shift_of_all_cells_V": {"mean": -0.536, "standard_error": 0.059, "cells": 127, "mean_from_the_stack_with_no_layer": -0.267}, "r2SCAN": {"vacuum_step_hafnia_less_silica_eV": -0.304, "slab_gap_eV": 4.085, "highest_filled_state_shares": {"O": 0.95, "Si": 0.0, "Hf": 0.04, "Pm": 0.0, "Ac": 0.01}, "lowest_empty_state_shares": {"O": 0.62, "Si": 0.06, "Hf": 0.06, "Pm": 0.02, "Ac": 0.24}, "threshold_shift_V": -0.15, "largest_force_left_eV_per_angstrom": 0.083, "dopants": {"Ac": {"effective_coordination_number": 5.89, "oxygen_bond_angstrom": 2.55, "share_of_its_oxygens_on_Si": 0.49, "share_of_its_oxygens_on_Hf": 0.66}, "Pm": {"effective_coordination_number": 4.92, "oxygen_bond_angstrom": 2.319, "share_of_its_oxygens_on_Si": 0.5, "share_of_its_oxygens_on_Hf": 0.38}}, "Si_O_Si_bridges": 40, "oxygens_on_one_Si": 16, "O_O_bonds": 0}, "structure_from_the_learned_potentials": {"cell_angstrom": [10.5, 10.5, 30.0], "elements": "O O Si Si Si O O O Si O O Si O O Si O Si O Si Si O O O O O Si O Si O O O O Si O Si Si O O Si O O O O Si O O O O O O Si O O Si O O O O O O Si O Si O Si Si O O O Si Si O O O O O O O Hf O O Hf O Hf O Hf Hf O Hf O Hf Hf O O Hf O O O Hf O O O O O O Hf O O Hf O O Hf O O Hf O Hf O Hf O Hf Hf Hf O Hf O Hf O O O Hf O O O O O O O O O Hf O O Hf O O O Pm Ac O Pm O O Ac Ac Ac O Ac O O O O O Ac", "tags": "11100011100110011011101000011110000000100010011110101111001111101011100022111121112122111221121122212221122111211111211112212211121212112211111211111111111111111111", "positions_angstrom": [[4.86, 9.075, 10.63], [1.64, 2.424, 10.412], [1.063, 7.195, 10.807], [5.177, 0.056, 6.896], [10.236, 8.836, 7.282], [8.065, 0.122, 8.596], [2.569, 7.77, 14.414], [3.07, 0.435, 10.474], [6.814, 1.545, 12.13], [1.141, 4.42, 7.676], [4.697, 5.555, 5.716], [2.638, 6.399, 13.449], [9.495, 10.451, 10.987], [2.021, 5.082, 5.311], [1.091, 3.98, 6.11], [2.074, 8.48, 10.573], [3.312, 9.225, 14.222], [6.965, 6.523, 6.859], [8.866, 9.734, 9.68], [4.642, 4.076, 9.336], [1.108, 6.322, 9.464], [5.476, 10.496, 8.459], [8.169, 6.723, 9.293], [4.266, 1.364, 6.497], [8.49, 2.088, 6.867], [3.159, 6.142, 5.842], [2.283, 10.496, 5.526], [6.023, 10.047, 9.906], [1.629, 6.522, 12.171], [10.305, 0.504, 13.375], [7.981, 2.678, 11.863], [9.384, 10.019, 6.486], [2.674, 8.983, 6.04], [4.204, 9.258, 6.617], [2.622, 1.268, 6.51], [8.585, 3.684, 6.523], [8.774, 4.814, 7.703], [2.877, 6.382, 7.429], [2.7, 1.704, 9.451], [6.706, 0.15, 6.29], [2.934, 7.616, 5.158], [1.292, 8.655, 6.871], [8.914, 8.775, 13.119], [8.154, 0.487, 7.017], [1.854, 2.555, 5.931], [7.386, 9.123, 10.248], [3.233, 4.899, 9.449], [7.611, 0.319, 12.872], [5.426, 4.141, 10.719], [9.471, 7.399, 7.09], [5.233, 4.567, 16.667], [7.084, 4.106, 5.932], [7.403, 6.575, 11.839], [9.156, 10.255, 12.575], [6.209, 0.91, 10.772], [5.689, 2.078, 13.124], [10.009, 3.853, 5.677], [5.543, 4.683, 8.079], [3.212, 9.618, 12.618], [9.954, 7.395, 11.052], [8.632, 6.4, 10.809], [1.905, 5.258, 14.355], [3.3, 9.434, 11.0], [2.164, 1.002, 8.069], [9.07, 3.834, 12.246], [2.068, 5.464, 8.492], [4.183, 6.269, 13.074], [4.048, 2.543, 9.098], [5.227, 3.826, 15.234], [8.352, 6.4, 7.722], [6.032, 5.204, 6.606], [10.206, 9.215, 8.863], [9.412, 3.346, 23.198], [1.906, 10.206, 22.579], [10.083, 1.815, 21.415], [3.277, 8.853, 17.503], [2.401, 6.559, 19.082], [0.622, 8.936, 16.667], [3.348, 8.606, 23.027], [0.261, 8.554, 20.739], [7.669, 4.483, 21.214], [9.017, 8.469, 19.582], [9.99, 8.69, 24.842], [5.987, 3.789, 22.054], [1.936, 1.611, 24.504], [3.117, 1.57, 22.841], [1.878, 10.403, 17.008], [5.068, 5.746, 22.008], [5.39, 1.966, 19.171], [4.166, 3.388, 22.994], [8.723, 1.427, 22.993], [0.639, 0.133, 20.871], [5.532, 8.801, 19.57], [6.847, 4.762, 23.738], [6.037, 10.294, 21.945], [9.162, 4.854, 10.996], [9.802, 7.04, 22.957], [7.249, 7.753, 24.769], [5.974, 6.626, 23.817], [7.403, 0.706, 16.268], [9.917, 10.181, 22.702], [1.541, 3.562, 22.704], [2.017, 8.658, 24.658], [6.784, 1.869, 22.099], [4.854, 9.29, 14.658], [0.663, 6.932, 24.417], [1.76, 6.822, 22.719], [2.148, 1.709, 21.051], [6.103, 7.249, 20.762], [2.534, 4.996, 20.99], [1.929, 5.037, 24.727], [0.879, 2.826, 17.422], [7.629, 9.054, 21.156], [4.001, 5.624, 16.981], [8.581, 0.748, 17.914], [7.316, 2.044, 18.843], [8.756, 5.25, 22.959], [7.609, 6.99, 19.426], [0.917, 3.363, 20.694], [10.21, 6.828, 18.914], [1.092, 6.711, 20.591], [3.06, 5.182, 23.018], [0.548, 3.394, 24.398], [1.821, 10.483, 19.076], [8.419, 8.549, 23.364], [9.932, 1.429, 24.686], [3.709, 9.614, 19.404], [10.32, 5.113, 21.042], [10.387, 1.048, 17.029], [7.416, 10.343, 23.362], [3.688, 4.936, 19.241], [9.953, 5.22, 24.739], [3.154, 8.491, 21.009], [5.433, 8.398, 22.58], [7.464, 6.857, 22.368], [4.715, 0.653, 20.613], [3.978, 6.773, 24.079], [4.344, 0.03, 23.265], [2.38, 1.86, 16.593], [5.21, 6.176, 19.329], [10.36, 5.004, 14.53], [4.896, 3.54, 20.336], [4.602, 0.579, 17.97], [0.724, 10.279, 24.292], [6.645, 5.293, 17.01], [2.533, 10.405, 14.963], [7.126, 7.828, 15.154], [6.54, 8.346, 13.084], [8.419, 4.757, 18.977], [10.122, 6.756, 15.204], [9.162, 8.914, 15.484], [10.108, 2.967, 19.013], [8.528, 4.6, 13.599], [5.21, 1.306, 15.658], [1.644, 1.677, 12.599], [5.91, 4.635, 12.929], [2.042, 3.666, 18.846], [5.92, 7.692, 17.272], [9.507, 10.479, 19.574], [0.013, 4.207, 16.298], [0.052, 3.454, 12.807], [8.238, 9.167, 17.797], [4.87, 3.394, 17.776], [1.641, 6.84, 16.884]]}, "structure_after_r2SCAN": {"cell_angstrom": [10.5, 10.5, 30.0], "elements": "O O Si Si Si O O O Si O O Si O O Si O Si O Si Si O O O O O Si O Si O O O O Si O Si Si O O Si O O O O Si O O O O O O Si O O Si O O O O O O Si O Si O Si Si O O O Si Si O O O O O O O Hf O O Hf O Hf O Hf Hf O Hf O Hf Hf O O Hf O O O Hf O O O O O O Hf O O Hf O O Hf O O Hf O Hf O Hf O Hf Hf Hf O Hf O Hf O O O Hf O O O O O O O O O Hf O O Hf O O O Pm Ac O Pm O O Ac Ac Ac O Ac O O O O O Ac", "tags": "11100011100110011011101000011110000000100010011110101111001111101011100022111121112122111221121122212221122111211111211112212211121212112211111211111111111111111111", "positions_angstrom": [[4.912, 9.18, 10.695], [1.671, 2.499, 10.364], [1.128, 7.31, 10.719], [5.177, 0.056, 6.896], [10.236, 8.836, 7.282], [8.065, 0.122, 8.596], [2.724, 7.945, 14.363], [3.173, 0.528, 10.398], [6.869, 1.681, 12.055], [1.141, 4.42, 7.676], [4.697, 5.555, 5.716], [2.758, 6.585, 13.377], [9.557, 10.563, 10.953], [2.021, 5.082, 5.311], [1.091, 3.98, 6.11], [2.156, 8.549, 10.331], [3.412, 9.404, 14.045], [6.965, 6.523, 6.859], [8.901, 9.786, 9.703], [4.639, 4.09, 9.328], [1.106, 6.342, 9.435], [5.476, 10.496, 8.459], [8.188, 6.769, 9.278], [4.266, 1.364, 6.497], [8.49, 2.088, 6.867], [3.159, 6.142, 5.842], [2.283, 10.496, 5.526], [6.066, 10.126, 9.92], [1.742, 6.742, 12.102], [10.363, 0.704, 13.354], [8.061, 2.802, 11.834], [9.384, 10.019, 6.486], [2.674, 8.983, 6.04], [4.204, 9.258, 6.617], [2.622, 1.268, 6.51], [8.585, 3.684, 6.523], [8.774, 4.814, 7.703], [2.877, 6.382, 7.429], [2.712, 1.766, 9.414], [6.706, 0.15, 6.29], [2.934, 7.616, 5.158], [1.292, 8.655, 6.871], [9.021, 8.949, 13.105], [8.154, 0.487, 7.017], [1.854, 2.555, 5.931], [7.425, 9.199, 10.305], [3.236, 4.926, 9.453], [7.653, 0.436, 12.787], [5.434, 4.129, 10.694], [9.471, 7.399, 7.09], [5.433, 4.705, 16.586], [7.084, 4.106, 5.932], [7.487, 6.709, 11.823], [9.232, 10.433, 12.558], [6.281, 1.039, 10.688], [5.732, 2.211, 13.036], [10.009, 3.853, 5.677], [5.543, 4.683, 8.079], [2.992, 9.71, 12.482], [10.017, 7.516, 10.998], [8.706, 6.501, 10.797], [2.016, 5.443, 14.269], [3.314, 9.521, 10.903], [2.164, 1.002, 8.069], [9.169, 3.947, 12.233], [2.068, 5.464, 8.492], [4.296, 6.443, 12.979], [4.039, 2.595, 8.983], [5.393, 3.949, 15.163], [8.352, 6.4, 7.722], [6.032, 5.204, 6.606], [10.206, 9.215, 8.863], [9.631, 3.54, 23.101], [2.126, 10.4, 22.482], [10.31, 1.997, 21.332], [3.463, 9.069, 17.392], [2.651, 6.75, 18.988], [0.784, 9.136, 16.475], [3.568, 8.8, 22.931], [0.476, 8.744, 20.66], [7.88, 4.701, 21.122], [9.247, 8.651, 19.475], [10.21, 8.884, 24.746], [6.215, 3.978, 21.963], [2.156, 1.805, 24.407], [3.337, 1.764, 22.744], [2.026, 10.581, 16.895], [5.287, 5.938, 21.931], [5.627, 2.153, 19.078], [4.385, 3.582, 22.897], [8.943, 1.621, 22.897], [0.843, 0.318, 20.767], [5.711, 8.952, 19.495], [7.067, 4.956, 23.642], [6.258, 10.481, 21.854], [9.242, 4.966, 10.973], [10.022, 7.234, 22.86], [7.469, 7.947, 24.672], [6.193, 6.82, 23.721], [7.676, 0.791, 16.094], [10.136, 10.375, 22.606], [1.761, 3.756, 22.608], [2.237, 8.852, 24.561], [7.007, 2.065, 21.992], [4.995, 9.536, 14.225], [0.882, 7.126, 24.321], [1.98, 7.016, 22.622], [2.372, 1.903, 20.951], [6.334, 7.42, 20.676], [2.768, 5.195, 20.897], [2.149, 5.231, 24.63], [1.112, 3.014, 17.349], [7.845, 9.253, 21.053], [4.239, 5.808, 16.888], [8.786, 0.889, 17.766], [7.536, 2.2, 18.689], [8.976, 5.444, 22.862], [7.833, 7.192, 19.329], [1.148, 3.56, 20.592], [10.456, 7.025, 18.816], [1.333, 6.91, 20.487], [3.28, 5.376, 22.922], [0.768, 3.588, 24.302], [2.022, 10.678, 18.976], [8.639, 8.743, 23.267], [10.152, 1.623, 24.589], [3.922, 9.835, 19.29], [10.558, 5.31, 20.951], [10.611, 1.252, 16.963], [7.636, 10.537, 23.265], [3.918, 5.11, 19.151], [10.172, 5.414, 24.642], [3.352, 8.705, 20.916], [5.653, 8.592, 22.484], [7.687, 7.067, 22.282], [4.94, 0.842, 20.522], [4.198, 6.967, 23.982], [4.564, 0.224, 23.169], [2.599, 2.035, 16.5], [5.472, 6.306, 19.262], [10.468, 5.152, 14.476], [5.121, 3.715, 20.262], [4.863, 0.749, 17.898], [0.944, 10.473, 24.195], [6.865, 5.393, 16.921], [2.74, 10.614, 14.851], [7.23, 7.994, 15.076], [6.733, 8.514, 13.014], [8.66, 4.945, 18.86], [10.204, 6.904, 15.13], [9.266, 8.976, 15.41], [10.36, 3.165, 18.947], [8.617, 4.726, 13.568], [5.386, 1.42, 15.538], [1.782, 1.814, 12.617], [6.029, 4.782, 12.876], [2.286, 3.855, 18.753], [6.102, 7.806, 17.236], [9.722, 10.656, 19.458], [0.227, 4.406, 16.256], [0.159, 3.609, 12.782], [8.479, 9.304, 17.67], [5.046, 3.565, 17.713], [1.808, 7.015, 16.792]]}, "notes_on_the_results": {"known_limit": "Where our DFT code holds a lanthanide's 4f shell in the core, it uses pslibrary's PAW files with an added f projector. That projector was set by agreement with VASP, so a repeat in VASP isn't wholly independent. "}, "run_times": ["melt and quench of 2 cells with the learned potential PET-MAD, 64 runs (164 atoms): 2,032 to 6,404 s each on 4 vCPUs (AMD EPYC, Intel Xeon).", "r²SCAN relaxation in our DFT code, 127 runs (164 atoms): 385 to 2,608 s each on 16 vCPUs (AMD EPYC, Intel Xeon).", "HSE06 single point in our DFT code, 4 runs (164 atoms): 927 to 1,540 s each on 16 vCPUs (AMD EPYC)."]}